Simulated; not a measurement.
{"formula": "ZnZrN2", "space_group": "P3m1", "property": "vacancy", "of": {"defect": "Zn vacancy", "charge": 0}, "method": {"name": "r²SCAN supercell, relaxed in a fixed cell", "program": "dft", "known_error": "In 25 pure metals the vacancy's energy was 0.3 eV from the measured one on average and up to 1.1 eV off, and five vacancies other than O's in compounds with a gap were 0.2 to 1.1 eV too low; no alloy or metallic compound was checked, and of magnetic compounds only two oxides, whose O vacancies were 0.3 and 0.9 eV too high."}, "notes": ["It is in a supercell of 64 atoms that repeats every 10.2 Å.", "In the compound the chemical potential of Zn is at most its element's, and wherever it is lower, the vacancy costs less by as much.", "Only the neutral defect was calculated, though in a crystal with a gap a charged one may cost less.", "The remaining notes are on the crystal's structure and ground state.", "The gap in r²SCAN is typically 20 to 30% too narrow, by our tests."], "caution": "Some of these results are doubtful; see the notes after them.", "values": {"formation_energy_with_its_atom_put_in_its_element_eV": 3.73, "the_same_with_no_atom_moved_eV": 4.77, "element_as": "hcp Zn (space group P6_3/mmc)", "change_of_net_moment_muB": 0.0}, "structure": {"cell": {"a": 3.279, "c": 5.274}, "sites": [["Zn", "1a", 0, 0, 0], ["Zr", "1b", "1/3", "2/3", 0.4479], ["N", "1a", 0, 0, 0.6332], ["N", "1c", "2/3", "1/3", 0.1898]], "relaxed_in": "r²SCAN", "starting_structure": "a calculated one from the Materials Project"}, "ground_state": {"method": "r²SCAN", "program": "dft", "energy_above_hull_meV_per_atom": 0, "magnetic_order": "none"}, "notes_on_the_results": {"notes": ["Relaxing moves the nearest atoms: 4 N by 0.12 Å outwards on average.", "The crystal's gap in r²SCAN is 2.48 eV, and the vacancy leaves 2.0 holes in the valence band or near it. Electrons or holes crowd the band of so small a cell, and an estimate of that, 0.48 eV, has been taken off the energy. Even so, the vacancy's energy can lie 0.5 eV from a lone one's.", "Many real oxides, nitrides and halides trap a hole on one or two anions beside a cation's vacancy, and a functional without exact exchange tends to spread it. So such a vacancy's empty levels may lie much deeper in the gap, and nothing here shows that it is a shallow acceptor.", "A learned potential (PET-OMat) gave DFT its first guess. It also pushed the atoms around this vacancy to look for other minima, and the lowest that it reached in that way led DFT to a higher form. Two further starting structures for DFT had a new bond between two of the vacancy's anions. Those gave no clearly lower form. Also relaxed: the same site from a pushed guess, 0.43 eV higher (its largest move is Zn's 1.79 Å and its shortest new contact is N–Zn at 2.02 Å); the same site from a starting structure with bonded anions, 2.17 eV higher (its largest move is N's 0.89 Å and its shortest new contact is N–N at 1.55 Å); the same site from a starting structure with bonded anions, 2.55 eV higher (its largest move is N's 1.13 Å, its shortest new contact is N–N at 1.47 Å and its highest filled level lies about 0.4 eV above the valence band)."]}, "run_times": {"this_property": ["The learned potential PET-OMat, relaxations of a supercell with a vacancy (63 atoms, 1 defect position): 51 s on 16 vCPUs (AMD EPYC).", "r²SCAN relaxation in a fixed cell, 4 runs (2×2×2 k-mesh): from 52 s (64 atoms, 4 steps) to 1.7 min (63 atoms, 10 steps) on 4 vCPUs (Intel Xeon), summing to 5.6 min.", "r²SCAN relaxation in a fixed cell (63 atoms, 2×2×2 k-mesh, 5 steps): 24 s on 16 vCPUs (Intel Xeon).", "r²SCAN single point, 7 runs (63 atoms): from 36 s (2×2×2 k-mesh) to 2.2 min (2×2×2 k-mesh, spin-polarised) on 4 vCPUs (Intel Xeon), summing to 9.7 min.", "r²SCAN single point, 3 runs (63 atoms, 2×2×2 k-mesh, spin-polarised): 35 to 45 s each on 16 vCPUs, summing to 1.9 min.", "r²SCAN single point, 2 runs (4 atoms): 3 s (128 k-points) and 4 s (432 k-points) on 4 vCPUs (AMD EPYC).", "Together these used 1.9 vCPU-hours.", "Its runs, timed or not, include those on the perfect crystal, but not any shared ones behind its element's energy."]}}